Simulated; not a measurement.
{"formula": "Mg2MnF6", "space_group": "P-31m", "property": "dielectric response", "method": {"name": "r²SCAN+U (U = 1.7 eV on Mn) finite displacements for the vibrations and the Born charges, by forces and Berry phases, and HSE06 perturbation theory for the electronic permittivity, at 0 K, in its magnetic order", "program": "dft", "known_error": "In our tests of this method on magnetic insulators in which HSE06 gave a value, most of them with a U, the electronic permittivity was typically 5% from the measured one (12 crystals, whose mean errors reached 10%), and the static one typically 7% (15, many measured at room temperature, whose mean errors reached 21%)."}, "notes": ["Perturbation theory here doesn't take r²SCAN with spin, so the electronic permittivity is HSE06's, on the same structure.", "The indices and the reflectance, at normal incidence, hold well below the gap and above the vibrations, and the polarisability is by Clausius and Mossotti's relation. A single permittivity is a mean over directions, and the single index and the reflectance follow from the mean electronic permittivity. The principal indices are listed lowest first, and the birefringence is their spread.", "Tensors have x along a and y in the plane of a and b, and a Born tensor is that of the atom at its site's listed position, with a row for each direction of the field.", "The listed frequencies are harmonic, at Γ and transverse, with each degenerate set given once. Stability away from Γ wasn't calculated.", "The remaining notes are on the crystal's structure and ground state.", "In our tests on five chlorides and bromides, the gap in r²SCAN with a U was up to 1.5 eV too narrow. We have tested no fluoride, whose gap may be several eV too narrow.", "r²SCAN+U can choose the wrong magnetic order, or give one to a crystal that really has none."], "caution": "The crystal's structure or ground state is in some doubt; see the notes after the results.", "structure": {"cell": {"a": 5.127, "c": 4.545}, "sites": [["Mg", "2c", "1/3", "2/3", 0], ["Mn", "1b", 0, 0, 0.5], ["F", "6k", 0.3454, 0, 0.2315]], "relaxed_in": "r²SCAN+U (U = 1.7 eV on Mn)", "starting_structure": "a calculated one from the Alexandria database"}, "values": {"static_permittivity": 6.1, "electronic_permittivity": 2.05, "ionic_permittivity": 4.05, "refractive_index": 1.43, "principal_refractive_indices": [1.425, 1.433, 1.433], "birefringence": 0.008, "reflectance_below_the_gap": 0.031, "electronic_polarisability_Å3_per_formula_unit": 6.38, "static_permittivity_tensor": [[5.65, 0, 0], [0, 5.65, 0], [0, 0, 6.99]], "electronic_permittivity_tensor": [[2.05, 0, 0], [0, 2.05, 0], [0, 0, 2.03]], "born_charges_e": [{"site": "Mg", "mean": 2.02, "tensor": [[2.06, 0, 0], [0, 2.06, 0], [0, 0, 1.93]]}, {"site": "Mn", "mean": 2.32, "tensor": [[2.31, 0, 0], [0, 2.31, 0], [0, 0, 2.34]]}, {"site": "F", "mean": -1.06, "tensor": [[-1.15, 0, 0.31], [0, -0.99, 0], [0.31, 0, -1.03]]}], "infrared_active_frequencies_cm-1": [144, 206, 259, 298, 350, 426, 427], "permittivity_that_each_adds": [1.06, 1.16, 0.02, 0.08, 0.15, 1.07, 0.51], "other_optical_frequencies_cm-1": [174, 190, 286, 313, 367, 396, 397, 465, 474], "highest_polar_longitudinal_frequency_cm-1": 594}, "ground_state": {"method": "r²SCAN+U", "program": "dft", "energy_above_hull_meV_per_atom": 23, "magnetic_order": "antiferromagnetic", "kind_of_order_is_decided_in_this_method": false}, "notes_on_the_results": {"notes": ["Of the 4.05 that the ions add to the mean permittivity, 1.16 comes from the vibration at 206 cm⁻¹ (kinetic energy 55% Mn and 44% F), 1.07 from that at 426 cm⁻¹ (59% Mg and 41% F) and 1.06 from that at 144 cm⁻¹ (60% F and 40% Mn). The polar vibrations' mean frequency, weighted by what each adds and taken over inverse squares, is 213 cm⁻¹.", "The lowest optical vibration's kinetic energy is 60% F and 40% Mn, and the highest one's 100% F.", "The structure's symmetry forbids piezoelectricity.", "For comparison, the crystal was relaxed again and calculated wholly in PBEsol, with a U of 3.9 eV on Mn. Its volume there is 1.1% larger. Its gap on the k-mesh is then 4.84 eV. That gives a mean electronic permittivity of 2.19 and a static one of 6.56, with the lowest vibration at 139 cm⁻¹. That relaxation, and any run in PBEsol with phonons or Berry phases, count in this record's times, but not in its values.", "The remaining notes are on the crystal's structure and ground state.", "The magnetic order is undecided, since the lowest states are too close to rank with confidence.", "The gap depends on the order: in r²SCAN+U and on the same k-points, another state, with a net moment of 5.0 μB per formula unit, has a gap that is 0.42 eV narrower."]}, "run_times": {"this_property": ["r²SCAN+U finite-difference Γ-point phonons with their ground state (18 atoms, 48 k-points, spin-polarised): 16 min on 4 vCPUs (AMD EPYC 9R45).", "r²SCAN+U single point with Berry-phase polarisation, 3 runs (18 atoms, 75 k-points, spin-polarised): 43 s to 7.4 min each on 4 vCPUs, summing to 12 min.", "r²SCAN+U single point with Berry-phase polarisation, 4 runs (18 atoms, 75 k-points, spin-polarised): 31 to 61 s each on 16 vCPUs (AMD EPYC), summing to 2.9 min.", "HSE06 single point (18 atoms, 18 k-points, spin-polarised): 15 s on 16 vCPUs (AMD EPYC).", "HSE06 DFPT permittivity and Born charges with their ground state (18 atoms, 18 k-points, spin-polarised): 2.8 min on 16 vCPUs (Intel Xeon).", "PBEsol+U single point, 2 runs (18 atoms, spin-polarised): 4 s (48 k-points) and 8 s (196 k-points) on 4 vCPUs (Intel Xeon 6975P-C).", "PBEsol+U relaxation (18 atoms, 48 k-points, spin-polarised, 6 steps): 6 s on 4 vCPUs (AMD EPYC 9R05).", "PBEsol+U single point with band energies, 2 runs (18 atoms, 196 k-points, spin-polarised): 14 s (bands at 3 k-points) and 15 s (bands at 51 k-points) on 4 vCPUs.", "PBEsol+U DFPT Γ-point phonons, permittivity and Born charges with their ground state (18 atoms, 48 k-points, spin-polarised): 3.8 min on 16 vCPUs (Intel Xeon).", "Together these used 4.5 vCPU-hours."]}}